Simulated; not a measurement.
{"formula": "Ba8V7O22", "space_group": "C2/m", "property": "a calculation that gave no result", "of": {"calculation": "magnetocrystalline anisotropy", "settings": {"functional": "r2SCAN", "self-consistent": false}}, "method": {"name": "magnetocrystalline anisotropy, for the crystal as relaxed in r²SCAN+U (U = 1 eV on V)", "program": "dft"}, "notes": ["The remaining notes are on the crystal's structure and ground state.", "In our tests on oxides, the gap in r²SCAN with a U missed measured ones by 0.5 eV on average, and was about as often too wide as too narrow.", "r²SCAN+U can choose the wrong magnetic order, or give one to a crystal that really has none.", "With a U, an order of the d orbitals can distort a crystal far more than it really does."], "caution": "The crystal's structure or ground state is in some doubt; see the notes after the results.", "structure": {"cell": {"a": 10.033, "b": 5.775, "c": 19.442, "beta": 100.34}, "sites": [["Ba", "4i", 0.1198, 0, 0.3157], ["Ba", "4i", 0.1808, 0, 0.5435], ["Ba", "4i", 0.3171, 0, 0.9526], ["Ba", "4i", 0.3911, 0, 0.1674], ["V", "2a", 0, 0, 0], ["V", "4i", 0.046, 0, 0.1339], ["V", "4i", 0.2549, 0, 0.7679], ["V", "4i", 0.4626, 0, 0.3963], ["O", "4i", 0.0991, 0, 0.7997], ["O", "4i", 0.1714, 0, 0.0615], ["O", "4i", 0.2559, 0, 0.68], ["O", "4i", 0.3174, 0, 0.4317], ["O", "4i", 0.4114, 0, 0.3083], ["O", "8j", 0.0532, 0.2258, 0.934], ["O", "8j", 0.0545, 0.2561, 0.4241], ["O", "8j", 0.1495, 0.2509, 0.1921]], "relaxed_in": "r²SCAN+U (U = 1 eV on V)", "starting_structure": "a measured one from the Crystallography Open Database"}, "ground_state": {"method": "r²SCAN+U", "program": "dft", "energy_above_hull_meV_per_atom": 0, "magnetic_order": "ferromagnetic", "kind_of_order_is_decided_in_this_method": false}, "notes_on_the_results": {"notes": ["The anisotropy is not settled, since the spins' response to spin–orbit coupling comes out unstable. An unstable response may be the method's fault, or the calculated collinear order may be no minimum.", "The remaining notes are on the crystal's structure and ground state.", "The crystal's relaxation began in space group R-3m with 37 atoms in the primitive cell, and didn't keep that symmetry.", "The lowest calculated mixture of competing phases rests on the fitted energy of V, with which that metal's compounds are usually off by 0.1 eV for each of its atoms, and seldom by over 0.3. Alloys and other metal-rich compounds of V are left out in r²SCAN+U, and one of them might lower the mixture."]}, "run_times": {"this_calculation": ["r²SCAN single point with force-theorem magnetic anisotropy, stopped by an error, 2 runs (74 atoms, 20 k-points, spin-polarised): 11 to 13 min each on 16 vCPUs (AMD EPYC).", "r²SCAN single point with force-theorem magnetic anisotropy, stopped by an error (74 atoms, 20 k-points, spin-polarised): 9.9 min on 32 vCPUs (AMD EPYC).", "Together these used 12 vCPU-hours."]}}